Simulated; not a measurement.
{"formula": "BaSiO3", "space_group": "P2_12_12_1", "property": "lattice thermal conductivity", "of": {"temperature_K": 600}, "method": {"name": "the phonons' Boltzmann equation with three-phonon, four-phonon and isotope scattering, and wave-like tunnelling between branches, on forces from r²SCAN", "program": "The DFT code, phono3py 4.13 and FourPhonon 1.3, with our own scripts for the force constants", "known_error": "In our tests near 300 K, some in PBEsol, crystals that were too anharmonic for this method or had imaginary modes came out at 0.3 to 4 times the measured value."}, "notes": ["The crystal is taken as perfectly ordered, and any mixing of its elements on one kind of site, as in a solid solution, would usually lower the conductivity, and greatly if their masses differ widely.", "Wavevectors q are in the reciprocal axes of the conventional cell.", "The remaining notes are on the crystal's structure and ground state.", "A real form can lie above another if it is made at high pressure or temperature. DFT can also misrank two forms, as r²SCAN puts rutile above anatase, and hcp Co above bcc.", "The gap in r²SCAN is typically 20 to 30% too narrow, by our tests."], "caution": "Some of these results are doubtful; see the notes after them.", "values": {"conductivity_W_per_m_K": null}, "structure": {"cell": {"a": 4.589, "b": 5.617, "c": 12.473}, "sites": [["Ba", "4a", 0.2292, 0.1868, 0.1425], ["Si", "4a", 0.176, 0.8005, 0.9266], ["O", "4a", 0.177, 0.28, 0.5433], ["O", "4a", 0.2413, 0.0762, 0.9041], ["O", "4a", 0.2435, 0.6142, 0.8328]], "relaxed_in": "r²SCAN", "starting_structure": "a calculated one from the Materials Project"}, "ground_state": {"method": "r²SCAN", "program": "dft", "energy_above_hull_meV_per_atom": 15, "magnetic_order": "none"}, "notes_on_the_results": {"notes": ["The conductivity isn't settled, since the calculation gives its phonons a mean width of 18.0% of their frequencies, counting none as over 100%, which is too wide for the method, whose limit is 8%. That width may be the method's error, since the crystal has stiff bonds, with phonons up to 1079 cm⁻¹, and where such bonds swing, as in a molecular ion, this method can overstate four-phonon scattering. Without four-phonon scattering, whose calculated rates are unsure once they are so high, the mean width would be 7.9%. The fitted force constants give no imaginary phonon.", "The solution itself came to 0.98 W/(m K), as a mean over directions. That and the figures below may be far off, and count as no values. In our tests, crystals that were too anharmonic mostly came out at 0.4 to 0.9 times their measured conductivities, but CuI at 4 times. The force constants were fitted to the forces in 70 randomly displaced supercells, with Born charges found by perturbation theory with r²SCAN.", "By direction, the solution came to 1.61 W/(m K) along a, 0.64 along b and 0.69 along c.", "The heat capacity is 2.29 MJ/(m³ K). In displacements as large as classical thermal motion's, the cubic forces are 21% of the harmonic ones. The strongest bonds set that figure, which says little of a loosely held atom. Over all the modes, most of which carry little heat, the phonons' widths are on average 18.0% of their frequencies, and would be 7.9% without four-phonon scattering. Four-phonon collisions make 34% of the scattering of those that carry the heat.", "Half of the heat is carried by phonons below 421 cm⁻¹, and nine tenths below 673, in a spectrum that reaches 1079 and whose widest gap runs from 744 to 883. Half is carried by free paths of over 1.1 nm, in modes that hold 4.5% of the heat capacity. Half is carried by phonons that are faster than 2.3 km/s, and half by those that live longer than 0.37 ps. These medians follow whichever modes still carry the heat, so more scattering can raise them. Those figures are of the mean over directions. In the worst one, half of the heat is carried by modes that hold 1.2% of the heat capacity, and the carriers' median speed that way is 1.2 km/s and their median lifetime 0.39 ps. In the best, those are 4.3%, 2.4 km/s and 0.36 ps.", "By frequency, in steps of 100 cm⁻¹ from zero, the shares of the heat are 33, 5, 5, 4, 25, 9, 15 and 3%, with 4% above 800. By branch, counted from the lowest at each wavevector, the first 6 carry 12, 10, 4, 2, 2 and 1%, and the other 54 together 70%.", "These are the 8 modes with the largest shares of the heat on this mesh of 297 wavevectors, each with its number of equivalent wavevectors, its frequency, speed and lifetime, and their joint share: branch 2 at q = (0, 0, 1/3), ×2, 23 cm⁻¹, 2.4 km/s, 15 ps, 3.6%; branch 1 at q = (1/11, 0, 0), ×2, 17 cm⁻¹, 2.8 km/s, 16 ps, 3.5%; branch 1 at q = (0, 0, 1/3), ×2, 18 cm⁻¹, 2.0 km/s, 12 ps, 2.2%; branch 3 at q = (1/11, 0, 0), ×2, 36 cm⁻¹, 5.2 km/s, 2.5 ps, 1.9%; branch 1 at q = (1/11, 0, 1/3), ×4, 28 cm⁻¹, 2.7 km/s, 4.0 ps, 1.8%; branch 2 at q = (1/11, 0, 1/3), ×4, 30 cm⁻¹, 2.3 km/s, 4.5 ps, 1.5%; branch 1 at q = (0, 1/9, 0), ×2, 13 cm⁻¹, 2.0 km/s, 12 ps, 1.4%; branch 1 at q = (1/11, 1/9, 0), ×4, 22 cm⁻¹, 2.4 km/s, 3.9 ps, 1.2%. The modes nearest Γ also stand for the longer waves that the mesh misses, so their shares, and those of the lowest frequencies, depend on the mesh. The four-phonon rates are sampled at random, so the lifetime and share of a mode that is scattered mostly that way can be far off.", "It would be 38% higher without four-phonon scattering, 1% higher with one isotope of each element, and 2% lower by relaxation times, which treat every collision as resisting the flow. Tunnelling between modes gives 50% of it, or 0.49 W/(m K), which is left out of the shares of the heat above. Tunnelling isn't calculated again for any figure in grains, with one isotope or without four-phonon scattering. Our own correction for the longest sound waves, which phono3py's mesh samples poorly, gives 5% of the conductivity. In grains of 100 nm, whose walls scatter every phonon, it is 0.95 W/(m K), or 97% as much.", "At 600 K its phonons are strongly damped. Heat then also shifts their frequencies, which is left out, and can change the value by a third or more. The widths and the four-phonon share may be too high, and the conductivity too low, since the crystal has stiff bonds, with phonons up to 1079 cm⁻¹, and where such bonds swing, as in a molecular ion, this method can overstate four-phonon scattering.", "A separate calculation of its harmonic spectrum, by frozen waves, found no imaginary mode at its own wavevectors.", "The remaining notes are on the crystal's structure and ground state.", "The crystal lies 15 meV per atom above another structure of this formula, one from the Materials Project in space group C2/c."]}, "run_times": {"this_property": ["Drawing of randomly displaced supercells: 2 s on 4 vCPUs (Intel Xeon).", "r²SCAN single point, 52 runs: from 9 s (100 atoms, 2 k-points) to 39 s (100 atoms, 3 k-points) on 16 vCPUs, summing to 18 min.", "r²SCAN single point, 22 runs: from 16 s (60 atoms, 3 k-points) to 28 s (80 atoms, 2 k-points) on 4 vCPUs (AMD EPYC), summing to 7.8 min.", "r²SCAN DFPT permittivity and Born charges with their ground state (20 atoms, 32 k-points): 51 s on 16 vCPUs (AMD EPYC).", "phono3py and FourPhonon, phonon Boltzmann transport with three-phonon scattering and randomly sampled four-phonon processes, after a fit of force constants to given forces (20 atoms, 297 three-phonon q-points): 5.6 min on 16 vCPUs (AMD EPYC).", "Together these used 7.1 vCPU-hours."]}}